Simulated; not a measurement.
{"formula": "Cu2BeSiS4", "space_group": "I-42m", "property": "vacancy", "of": {"defect": "S vacancy", "charge": 0}, "method": {"name": "r²SCAN supercell, relaxed in a fixed cell", "program": "dft", "known_error": "In 25 pure metals the vacancy's energy was 0.3 eV from the measured one on average and up to 1.1 eV off, and five vacancies other than O's in compounds with a gap were 0.2 to 1.1 eV too low; no alloy or metallic compound was checked, and of magnetic compounds only two oxides, whose O vacancies were 0.3 and 0.9 eV too high."}, "notes": ["It is in a supercell of 64 atoms that repeats every 10.0 Å.", "In the compound the chemical potential of S is at most its element's, and wherever it is lower, the vacancy costs less by as much.", "Only the neutral defect was calculated, though in a crystal with a gap a charged one may cost less.", "The remaining notes are on the crystal's structure and ground state.", "r²SCAN puts Cu's and Ag's filled d levels too high, so such a compound's gap is typically 0.6 to 1.1 eV too narrow, and can close."], "caution": "The crystal's structure or ground state is in some doubt; see the notes after the results.", "values": {"formation_energy_with_its_atom_put_in_its_element_eV": 2.85, "the_same_with_no_atom_moved_eV": 4.08, "element_as": "orthorhombic S₈ (space group Fddd)", "change_of_net_moment_muB": 0.0}, "structure": {"cell": {"a": 5.005, "c": 10.596}, "sites": [["Cu", "4d", 0, 0.5, 0.25], ["Be", "2a", 0, 0, 0], ["Si", "2b", 0, 0, 0.5], ["S", "8i", 0.2493, 0.2493, 0.1158]], "relaxed_in": "r²SCAN", "starting_structure": "a calculated one, made by putting other elements into a structure from the Materials Project or the Crystallography Open Database and relaxing it with the learned potential PET-OMat"}, "ground_state": {"method": "r²SCAN", "program": "dft", "energy_above_hull_meV_per_atom": 35, "magnetic_order": "none"}, "notes_on_the_results": {"notes": ["Relaxing moves the nearest atoms: 1 Be by 0.56 Å outwards; 1 Si by 0.34 Å inwards; 2 Cu by 0.71 Å inwards. The distances that shorten by 0.4 Å or more, to under 3.6 Å, are 1 Cu–Cu from 3.54 to 2.45 Å, 2 Cu–Si from 3.64 to 2.47 Å and 4 Cu–S from 4.24 to 3.58 Å.", "The crystal's gap in r²SCAN is 1.85 eV, and the vacancy leaves no level deep in it, and no free electrons or holes. Its empty levels lie down to about 0.2 eV under the conduction band, and its filled levels lie in the valence band or near it, so any electrons that it frees lie that low, which doesn't rule out a deep donor.", "A learned potential (PET-OMat) gave DFT its first guess, and found no other low minimum by pushing the atoms around this vacancy. From the undistorted crystal, DFT reached the same energy.", "The remaining notes are on the crystal's structure and ground state.", "The crystal lies 35 meV per atom above another structure of this formula, one from our own calculations in space group I-4."]}, "run_times": {"this_property": ["The learned potential PET-OMat, relaxations of a supercell with a vacancy (63 atoms, 1 defect position): 41 s on 16 vCPUs (AMD EPYC).", "r²SCAN relaxation in a fixed cell, 3 runs (9 k-points): from 15 s (64 atoms, 5 steps) to 57 s (63 atoms, 10 steps) on 16 vCPUs, summing to 1.8 min.", "r²SCAN single point, 6 runs (63 atoms): from 10 s (9 k-points) to 61 s (9 k-points, spin-polarised) on 16 vCPUs, summing to 3.2 min.", "r²SCAN single point, 2 runs (8 atoms): 7 s (128 k-points) and 8 s (72 k-points) on 4 vCPUs (Intel Xeon).", "Together these used 92 vCPU-minutes.", "Its runs, timed or not, include those on the perfect crystal, but not any shared ones behind its element's energy."]}}